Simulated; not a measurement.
{"formula": "Y3ZnSi2", "space_group": "Pnma", "property": "magnetic ground state among collinear orders", "method": {"name": "r²SCAN", "program": "dft", "known_error": "On metals with no moment on V to Ni or in an f shell in our tests, it told rightly whether a magnet has a net moment or is an antiferromagnet in 4 of 7, gave moments to 7 of 18 that have no magnetic order, and made weak magnets' moments several times too large. Its competing phases and elements may have used any of our builds. Put on one zero, their energies agreed within 0.13 meV per atom in nine of ten, but about one magnetic run in fifty ended in another state."}, "notes": ["The moments are spins alone, and a site's is that within a sphere whose radius is about 0.4 of its atom's shortest bond.", "A label such as Y1 counts that element's sites, in the structure's order."], "caution": "Some of these results are doubtful; see the notes after them.", "structure": {"cell": {"a": 11.403, "b": 4.148, "c": 11.526}, "sites": [["Y", "4c", 0.0581, 0.25, 0.1201], ["Y", "4c", 0.2008, 0.25, 0.8029], ["Y", "4c", 0.3741, 0.25, 0.0636], ["Zn", "4c", 0.1369, 0.25, 0.3612], ["Si", "4c", 0.3097, 0.25, 0.4953], ["Si", "4c", 0.4746, 0.25, 0.8198]], "relaxed_in": "r²SCAN", "starting_structure": "a calculated one from the Alexandria database"}, "values": {"magnetic_order": "antiferromagnetic", "kind_of_order_is_decided_in_this_method": true, "net_moment_μB_per_formula_unit": 0.0, "site_moments_μB": {"Y1": [0.12, -0.12], "Y2": [0.1, -0.1], "Y3": [0.09, -0.09]}, "list_of_orders": [{"order": "the ground state's order", "energy_meV_per_magnetic_atom": -5.3}, {"order": "parallel spins", "energy_meV_per_magnetic_atom": -0.3}, {"order": "no moments", "energy_meV_per_magnetic_atom": 2.5}]}, "ground_state": {"method": "r²SCAN", "program": "dft", "energy_above_hull_meV_per_atom": 16}, "notes_on_the_results": {"notes": ["By their coarse meshes of k-points, the list's energies can be several meV off.", "Spins are parallel out to 3.56 Å, and opposed in all of the Y2–Y3 pairs at 3.60 Å and in all of the Y1–Y3 pairs at 3.66 Å. Only some starts reach its moments, and DFT often gives such a metal moments that the real one lacks, so this one's may not be real.", "This is the lowest state found from eight collinear starts. The list's distances and energies, per Y, are from rougher runs with fewer k-points, on the structure relaxed from parallel spins. With the full k-points, and relaxed only where that promised a gain, this state lies 4.5 meV per Y below the state that is the list's zero. Relaxing this order promised next to no gain, so its structure is the one to which the parallel start relaxed."]}}